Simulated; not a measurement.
{"material": "amorphous Ho₀.₉Si₀.₁O₁.₅₅ on GaN", "family": "amorphous insulators on GaN and silicon carbide", "design": {"channel": "GaN", "host": "Ho", "guest": "Si", "share": 0.1, "nitrogen": 0}, "what": "one periodic stack of amorphous Ho₀.₉Si₀.₁O₁.₅₅ and GaN(0001), with two interfaces", "formula": "Ga120Ho36H18N120O71Si4", "method": "Quenched from the melt with the learned potential PET-MAD, and partly relaxed in r²SCAN (our DFT code) with the channel's inner planes held. The barriers use this stack's line-up, HSE06 edges for the channel, and dielectric-dependent PBE0 edges for the vibrating glass. The channel is two mirrored halves, whose backs are capped with hydrogen and face each other across a gap.", "check_against_measurements": {"summary": "Barriers for holes were compared with 18 photoemission values from three groups, mostly of simple oxides on GaN. A change of insulator within one group's values was 0.63 eV off, against 1.03 eV for predicting no change, but among the metal oxides alone it was hardly better than predicting no change. Barriers for electrons failed the same check (1.6 eV off, no better than no change), and oxynitrides, the interface's own dipole and the other properties are unchecked.", "properties": {"barrier for holes": {"bar": "missed, with an error in a change of 0.63 eV, where 0.5 was allowed and predicting no change gives 1.03", "least_change_taken_as_resolved": "0.65 eV"}}, "failed": {"barrier for electrons": "an error in a change of 1.63 eV, against a bar of 0.50 and 1.60 for predicting no change"}}, "known_limit": "Against 12 measured cases on GaN and SiC, ten of this method's conduction edges were within about 0.8 eV, as often high as low. MgO's was about 3 eV too low, and that of an oxide of Al and Ti 1.5 eV too high. So a change in the barrier for electrons between insulators was no better than predicting none. Where our DFT code holds a lanthanide's 4f shell in the core, it uses pslibrary's PAW files with an added f projector. That projector was set by agreement with VASP, so a repeat in VASP isn't wholly independent.", "caveats": ["The learned potential treated Ho as Y. DFT has Ho with its 4f shell in the core, so the edges leave out any 4f levels.", "By our own rule, a cell is partly crystallised if its cations' strongest Bragg peak is over half a perfect crystal's. Glassy ones have 0.15 to 0.4 of it, and some lie between.", "The hybrid's gaps of these glasses can miss those of real films by about 2 eV either way. Silica's is 9.9 eV against a measured 8.9 (Afanas'ev and Stesmans, 2000), and MgO's barriers on GaN are 2.3 eV for holes and 0.1 for electrons, against a measured 1.2 and 2.8 (Supardan and colleagues, 2019)."], "quench_ps": 13.8, "partly_crystallised": false, "strongest_bragg_peak_of_the_cations": 0.277, "barriers_ev": {"electrons": 1.771, "holes": 0.905}, "r2scan_gap_at_one_k_point_ev": 2.168, "largest_force_left_ev_angstrom": 0.068, "structure_from_learned_potential": {"lattice_angstrom": [[9.567, 5.524, 0.0], [-9.567, 5.524, 0.0], [0.0, 0.0, 46.071]], "sites_fractional": [["Ga", 0.0017, 0.5066, 0.6114], ["Ga", 0.1732, 0.8379, 0.6105], ["Ga", 0.0087, 0.0118, 0.6104], ["Ga", 0.1774, 0.3487, 0.612], ["Ga", 0.3352, 0.6698, 0.6062], ["Ga", 0.3384, 0.1708, 0.61], ["Ga", 0.506, 0.5036, 0.6065], ["Ga", 0.6651, 0.8355, 0.6064], ["Ga", 0.5032, 0.0061, 0.6055], ["Ga", 0.6705, 0.336, 0.6083], ["Ga", 0.8446, 0.6822, 0.609], ["Ga", 0.8442, 0.1797, 0.6082], ["N", 0.1678, 0.6697, 0.5953], ["N", 0.3354, 0.0041, 0.5947], ["N", 0.1734, 0.178, 0.5965], ["N", 0.3405, 0.5071, 0.5941], ["N", 0.5009, 0.8375, 0.5932], ["N", 0.5034, 0.3341, 0.5944], ["N", 0.6742, 0.6745, 0.5943], ["N", 0.8369, 0.0048, 0.5964], ["N", 0.673, 0.1712, 0.5944], ["N", 0.8365, 0.508, 0.5959], ["N", 0.0106, 0.8463, 0.5954], ["N", 0.0107, 0.3457, 0.5954], ["Ga", 0.1657, 0.6668, 0.5529], ["Ga", 0.3323, 0.0002, 0.5525], ["Ga", 0.1678, 0.1687, 0.5537], ["Ga", 0.3332, 0.4998, 0.5522], ["Ga", 0.4998, 0.8334, 0.5514], ["Ga", 0.5, 0.3324, 0.5524], ["Ga", 0.6681, 0.6675, 0.5521], ["Ga", 0.8347, 0.001, 0.553], ["Ga", 0.668, 0.1677, 0.5521], ["Ga", 0.8342, 0.5012, 0.5532], ["Ga", 0.0018, 0.8355, 0.5531], ["Ga", 0.0028, 0.3361, 0.5532], ["N", 0.0, 0.5, 0.5387], ["N", 0.1667, 0.8333, 0.5387], ["N", 0.0, 0.0, 0.5387], ["N", 0.1667, 0.3333, 0.5387], ["N", 0.3333, 0.6667, 0.5387], ["N", 0.3333, 0.1667, 0.5387], ["N", 0.5, 0.5, 0.5387], ["N", 0.6667, 0.8333, 0.5387], ["N", 0.5, 0.0, 0.5387], ["N", 0.6667, 0.3333, 0.5387], ["N", 0.8333, 0.6667, 0.5387], ["N", 0.8333, 0.1667, 0.5387], ["Ga", 0.0, 0.5, 0.4963], ["Ga", 0.1667, 0.8333, 0.4963], ["Ga", 0.0, 0.0, 0.4963], ["Ga", 0.1667, 0.3333, 0.4963], ["Ga", 0.3333, 0.6667, 0.4963], ["Ga", 0.3333, 0.1667, 0.4963], ["Ga", 0.5, 0.5, 0.4963], ["Ga", 0.6667, 0.8333, 0.4963], ["Ga", 0.5, 0.0, 0.4963], ["Ga", 0.6667, 0.3333, 0.4963], ["Ga", 0.8333, 0.6667, 0.4963], ["Ga", 0.8333, 0.1667, 0.4963], ["N", 0.1667, 0.6667, 0.4824], ["N", 0.3333, 1.0, 0.4824], ["N", 0.1667, 0.1667, 0.4824], ["N", 0.3333, 0.5, 0.4824], ["N", 0.5, 0.8333, 0.4824], ["N", 0.5, 0.3333, 0.4824], ["N", 0.6667, 0.6667, 0.4824], ["N", 0.8333, 1.0, 0.4824], ["N", 0.6667, 0.1667, 0.4824], ["N", 0.8333, 0.5, 0.4824], ["N", 0.0, 0.8333, 0.4824], ["N", 1.0, 0.3333, 0.4824], ["Ga", 0.1667, 0.6667, 0.4399], ["Ga", 0.3333, 1.0, 0.4399], ["Ga", 0.1667, 0.1667, 0.4399], ["Ga", 0.3333, 0.5, 0.4399], ["Ga", 0.5, 0.8333, 0.4399], ["Ga", 0.5, 0.3333, 0.4399], ["Ga", 0.6667, 0.6667, 0.4399], ["Ga", 0.8333, 1.0, 0.4399], ["Ga", 0.6667, 0.1667, 0.4399], ["Ga", 0.8333, 0.5, 0.4399], ["Ga", 0.0, 0.8333, 0.4399], ["Ga", 1.0, 0.3333, 0.4399], ["N", 0.0, 0.5, 0.426], ["N", 0.1667, 0.8333, 0.426], ["N", 0.0, 0.0, 0.426], ["N", 0.1667, 0.3333, 0.426], ["N", 0.3333, 0.6667, 0.426], ["N", 0.3333, 0.1667, 0.426], ["N", 0.5, 0.5, 0.426], ["N", 0.6667, 0.8333, 0.426], ["N", 0.5, 0.0, 0.426], ["N", 0.6667, 0.3333, 0.426], ["N", 0.8333, 0.6667, 0.426], ["N", 0.8333, 0.1667, 0.426], ["Ga", 0.0, 0.5, 0.3835], ["Ga", 0.1667, 0.8333, 0.3835], ["Ga", 0.0, 0.0, 0.3835], ["Ga", 0.1667, 0.3333, 0.3835], ["Ga", 0.3333, 0.6667, 0.3835], ["Ga", 0.3333, 0.1667, 0.3835], ["Ga", 0.5, 0.5, 0.3835], ["Ga", 0.6667, 0.8333, 0.3835], ["Ga", 0.5, 0.0, 0.3835], ["Ga", 0.6667, 0.3333, 0.3835], ["Ga", 0.8333, 0.6667, 0.3835], ["Ga", 0.8333, 0.1667, 0.3835], ["N", 0.1667, 0.6667, 0.3696], ["N", 0.3333, 1.0, 0.3696], ["N", 0.1667, 0.1667, 0.3696], ["N", 0.3333, 0.5, 0.3696], ["N", 0.5, 0.8333, 0.3696], ["N", 0.5, 0.3333, 0.3696], ["N", 0.6667, 0.6667, 0.3696], ["N", 0.8333, 1.0, 0.3696], ["N", 0.6667, 0.1667, 0.3696], ["N", 0.8333, 0.5, 0.3696], ["N", 0.0, 0.8333, 0.3696], ["N", 1.0, 0.3333, 0.3696], ["H", 0.3333, 1.0, 0.3475], ["H", 0.1667, 0.1667, 0.3475], ["H", 0.3333, 0.5, 0.3475], ["H", 0.5, 0.8333, 0.3475], ["H", 0.6667, 0.6667, 0.3475], ["H", 0.6667, 0.1667, 0.3475], ["H", 0.8333, 0.5, 0.3475], ["H", 0.0, 0.8333, 0.3475], ["H", 1.0, 0.3333, 0.3475], ["Ga", 0.0027, 0.4961, 0.9974], ["Ga", 0.1531, 0.8376, 0.9994], ["Ga", 0.9977, 0.0055, 0.0001], ["Ga", 0.1684, 0.3304, 0.0006], ["Ga", 0.3377, 0.6602, 0.9997], ["Ga", 0.3437, 0.1643, 0.0007], ["Ga", 0.4988, 0.4956, 0.0026], ["Ga", 0.6683, 0.8286, 0.9971], ["Ga", 0.4796, 0.9761, 0.0007], ["Ga", 0.6668, 0.3302, 0.0027], ["Ga", 0.8262, 0.6563, 0.0019], ["Ga", 0.8217, 0.1595, 0.9976], ["N", 0.168, 0.6695, 0.0113], ["N", 0.3239, 0.9917, 0.0152], ["N", 0.1718, 0.164, 0.0137], ["N", 0.3325, 0.4953, 0.0151], ["N", 0.5023, 0.8246, 0.0141], ["N", 0.502, 0.3319, 0.0158], ["N", 0.6639, 0.6624, 0.0148], ["N", 0.8292, 0.0001, 0.0133], ["N", 0.6531, 0.1546, 0.0128], ["N", 0.8378, 0.4955, 0.0142], ["N", 0.987, 0.8311, 0.0141], ["N", 0.9955, 0.3264, 0.0125], ["Ga", 0.167, 0.6673, 0.055], ["Ga", 0.3321, 0.9989, 0.0569], ["Ga", 0.1675, 0.1663, 0.0561], ["Ga", 0.3331, 0.4997, 0.057], ["Ga", 0.501, 0.8319, 0.0562], ["Ga", 0.4999, 0.333, 0.0574], ["Ga", 0.6665, 0.6673, 0.0566], ["Ga", 0.8324, 1.0, 0.0556], ["Ga", 0.6651, 0.1643, 0.0559], ["Ga", 0.835, 0.4998, 0.0567], ["Ga", 0.9987, 0.8336, 0.0565], ["Ga", 0.9989, 0.3322, 0.0554], ["N", 0.0, 0.5, 0.0703], ["N", 0.1667, 0.8333, 0.0703], ["N", 0.0, 0.0, 0.0703], ["N", 0.1667, 0.3333, 0.0703], ["N", 0.3333, 0.6667, 0.0703], ["N", 0.3333, 0.1667, 0.0703], ["N", 0.5, 0.5, 0.0703], ["N", 0.6667, 0.8333, 0.0703], ["N", 0.5, 0.0, 0.0703], ["N", 0.6667, 0.3333, 0.0703], ["N", 0.8333, 0.6667, 0.0703], ["N", 0.8333, 0.1667, 0.0703], ["Ga", 0.0, 0.5, 0.1127], ["Ga", 0.1667, 0.8333, 0.1127], ["Ga", 0.0, 0.0, 0.1127], ["Ga", 0.1667, 0.3333, 0.1127], ["Ga", 0.3333, 0.6667, 0.1127], ["Ga", 0.3333, 0.1667, 0.1127], ["Ga", 0.5, 0.5, 0.1127], ["Ga", 0.6667, 0.8333, 0.1127], ["Ga", 0.5, 0.0, 0.1127], ["Ga", 0.6667, 0.3333, 0.1127], ["Ga", 0.8333, 0.6667, 0.1127], ["Ga", 0.8333, 0.1667, 0.1127], ["N", 0.1667, 0.6667, 0.1266], ["N", 0.3333, 1.0, 0.1266], ["N", 0.1667, 0.1667, 0.1266], ["N", 0.3333, 0.5, 0.1266], ["N", 0.5, 0.8333, 0.1266], ["N", 0.5, 0.3333, 0.1266], ["N", 0.6667, 0.6667, 0.1266], ["N", 0.8333, 1.0, 0.1266], ["N", 0.6667, 0.1667, 0.1266], ["N", 0.8333, 0.5, 0.1266], ["N", 0.0, 0.8333, 0.1266], ["N", 1.0, 0.3333, 0.1266], ["Ga", 0.1667, 0.6667, 0.1691], ["Ga", 0.3333, 1.0, 0.1691], ["Ga", 0.1667, 0.1667, 0.1691], ["Ga", 0.3333, 0.5, 0.1691], ["Ga", 0.5, 0.8333, 0.1691], ["Ga", 0.5, 0.3333, 0.1691], ["Ga", 0.6667, 0.6667, 0.1691], ["Ga", 0.8333, 1.0, 0.1691], ["Ga", 0.6667, 0.1667, 0.1691], ["Ga", 0.8333, 0.5, 0.1691], ["Ga", 0.0, 0.8333, 0.1691], ["Ga", 1.0, 0.3333, 0.1691], ["N", 0.0, 0.5, 0.183], ["N", 0.1667, 0.8333, 0.183], ["N", 0.0, 0.0, 0.183], ["N", 0.1667, 0.3333, 0.183], ["N", 0.3333, 0.6667, 0.183], ["N", 0.3333, 0.1667, 0.183], ["N", 0.5, 0.5, 0.183], ["N", 0.6667, 0.8333, 0.183], ["N", 0.5, 0.0, 0.183], ["N", 0.6667, 0.3333, 0.183], ["N", 0.8333, 0.6667, 0.183], ["N", 0.8333, 0.1667, 0.183], ["Ga", 0.0, 0.5, 0.2255], ["Ga", 0.1667, 0.8333, 0.2255], ["Ga", 0.0, 0.0, 0.2255], ["Ga", 0.1667, 0.3333, 0.2255], ["Ga", 0.3333, 0.6667, 0.2255], ["Ga", 0.3333, 0.1667, 0.2255], ["Ga", 0.5, 0.5, 0.2255], ["Ga", 0.6667, 0.8333, 0.2255], ["Ga", 0.5, 0.0, 0.2255], ["Ga", 0.6667, 0.3333, 0.2255], ["Ga", 0.8333, 0.6667, 0.2255], ["Ga", 0.8333, 0.1667, 0.2255], ["N", 0.1667, 0.6667, 0.2394], ["N", 0.3333, 1.0, 0.2394], ["N", 0.1667, 0.1667, 0.2394], ["N", 0.3333, 0.5, 0.2394], ["N", 0.5, 0.8333, 0.2394], ["N", 0.5, 0.3333, 0.2394], ["N", 0.6667, 0.6667, 0.2394], ["N", 0.8333, 1.0, 0.2394], ["N", 0.6667, 0.1667, 0.2394], ["N", 0.8333, 0.5, 0.2394], ["N", 0.0, 0.8333, 0.2394], ["N", 1.0, 0.3333, 0.2394], ["H", 0.3333, 1.0, 0.2615], ["H", 0.1667, 0.1667, 0.2615], ["H", 0.3333, 0.5, 0.2615], ["H", 0.5, 0.8333, 0.2615], ["H", 0.6667, 0.6667, 0.2615], ["H", 0.6667, 0.1667, 0.2615], ["H", 0.8333, 0.5, 0.2615], ["H", 0.0, 0.8333, 0.2615], ["H", 1.0, 0.3333, 0.2615], ["Ho", 0.1024, 0.8494, 0.8785], ["Ho", 0.6695, 0.952, 0.8035], ["O", 0.6735, 0.3237, 0.6484], ["O", 0.6267, 0.459, 0.9145], ["O", 0.6993, 0.8164, 0.9589], ["O", 0.3389, 0.2435, 0.8453], ["O", 0.5218, 0.0607, 0.8212], ["O", 0.6476, 0.6437, 0.6977], ["Si", 0.1358, 0.4312, 0.7264], ["O", 0.5436, 0.3205, 0.7825], ["O", 0.0929, 0.1514, 0.7867], ["Ho", 0.4216, 0.829, 0.8777], ["O", 0.2488, 0.0101, 0.7859], ["Ho", 0.7029, 0.5272, 0.6688], ["O", 0.0322, 0.4998, 0.9575], ["O", 0.1598, 0.3759, 0.8455], ["Ho", 0.2096, 0.1508, 0.9396], ["O", 0.8682, 0.7584, 0.8948], ["O", 0.6354, 0.9168, 0.8565], ["O", 0.8635, 0.7144, 0.6489], ["O", 0.6665, 0.3458, 0.9619], ["Si", 0.6524, 0.4753, 0.9489], ["Ho", 0.02, 0.9187, 0.8007], ["Si", 0.9587, 0.5978, 0.8201], ["O", 0.7907, 0.8341, 0.8106], ["O", 0.9626, 0.8694, 0.7553], ["O", 0.7933, 0.1701, 0.9578], ["Ho", 0.5798, 0.0027, 0.7348], ["O", 0.4948, 0.9865, 0.6466], ["O", 0.3565, 0.6956, 0.6476], ["Ho", 0.8753, 0.8238, 0.9406], ["O", 0.5165, 0.4813, 0.962], ["O", 0.7015, 0.1277, 0.7713], ["O", 0.9343, 0.353, 0.8937], ["O", 0.1741, 0.8243, 0.6502], ["O", 0.1037, 0.2785, 0.7142], ["O", 0.5504, 0.0681, 0.8972], ["O", 0.1664, 0.0502, 0.7099], ["Ho", 0.769, 0.1541, 0.8699], ["Ho", 0.6891, 0.2646, 0.805], ["Ho", 0.4471, 0.1416, 0.8635], ["O", 0.6201, 0.5989, 0.8502], ["O", 0.4106, 0.362, 0.6996], ["Ho", 0.2377, 0.9271, 0.7402], ["O", 0.4979, 0.7271, 0.8063], ["Ho", 0.7361, 0.5195, 0.873], ["O", 0.8714, 0.955, 0.7082], ["O", 0.6923, 0.379, 0.7037], ["O", 0.9042, 0.0717, 0.8847], ["O", 0.19, 0.7175, 0.8994], ["Ho", 0.0346, 0.0837, 0.7388], ["Ho", 0.748, 0.7687, 0.7354], ["O", 0.1114, 0.769, 0.708], ["Ho", 0.0414, 0.8698, 0.6766], ["Ho", 0.2054, 0.7191, 0.9455], ["O", 0.288, 0.6848, 0.8418], ["Ho", 0.9938, 0.304, 0.9355], ["O", 0.2143, 0.0606, 0.8979], ["O", 0.6715, 0.3082, 0.8549], ["O", 0.8735, 0.2023, 0.6473], ["O", 0.9941, 0.4734, 0.8183], ["Ho", 0.8089, 0.0133, 0.6703], ["O", 0.224, 0.3901, 0.6509], ["O", 0.4704, 0.8298, 0.6938], ["Ho", 0.0506, 0.3191, 0.8035], ["O", 0.963, 0.6237, 0.856], ["Ho", 0.1678, 0.6512, 0.6804], ["O", 0.3438, 0.1584, 0.6501], ["Ho", 0.6365, 0.5959, 0.8019], ["O", 0.3416, 0.6396, 0.9598], ["O", 0.3605, 0.8332, 0.762], ["O", 0.4325, 0.9301, 0.9617], ["Si", 0.4874, 0.8461, 0.6594], ["O", 0.5302, 0.511, 0.6453], ["Ho", 0.5444, 0.3703, 0.7351], ["O", 0.3954, 0.6227, 0.8904], ["O", 0.0295, 0.9584, 0.8482], ["O", 0.8001, 0.5385, 0.8091], ["O", 0.3003, 0.9247, 0.8559], ["O", 0.0238, 0.4625, 0.7104], ["Ho", 0.3171, 0.865, 0.8094], ["O", 0.0068, 0.0297, 0.9598], ["Ho", 0.5082, 0.1589, 0.6773], ["Ho", 0.8011, 0.8624, 0.8612], ["O", 0.8391, 0.1734, 0.8238], ["O", 0.3785, 0.4577, 0.7988], ["O", 0.1893, 0.3333, 0.9612], ["O", 0.7942, 0.6147, 0.9608], ["O", 0.6273, 0.8418, 0.6476], ["Ho", 0.373, 0.5086, 0.9305], ["O", 0.3846, 0.1635, 0.9615], ["O", 0.9937, 0.5136, 0.6514], ["O", 0.7027, 0.1141, 0.6949], ["O", 0.0161, 0.0336, 0.6513], ["O", 0.1482, 0.4431, 0.7616], ["Ho", 0.4352, 0.5618, 0.6806], ["O", 0.0726, 0.7452, 0.8064], ["O", 0.5823, 0.5728, 0.7556], ["O", 0.1048, 0.8327, 0.9599], ["O", 0.445, 0.0991, 0.7232], ["Ho", 0.1314, 0.1799, 0.8699], ["Ho", 0.4056, 0.6433, 0.7645], ["Ho", 0.3304, 0.2382, 0.7994], ["O", 0.2871, 0.5595, 0.7146], ["Ho", 0.0987, 0.5231, 0.8677], ["O", 0.2018, 0.3131, 0.9087], ["Ho", 0.2163, 0.2226, 0.6765], ["Ho", 0.5708, 0.1259, 0.943], ["O", 0.6232, 0.8458, 0.7546], ["Ho", 0.8513, 0.3335, 0.6805], ["Ho", 0.3911, 0.5554, 0.8423]]}, "structure_after_r2scan": {"lattice_angstrom": [[9.567, 5.524, 0.0], [-9.567, 5.524, 0.0], [0.0, 0.0, 46.071]], "sites_fractional": [["Ga", 0.0011, 0.504, 0.6105], ["Ga", 0.1746, 0.8352, 0.6099], ["Ga", 0.0063, 0.0093, 0.6111], ["Ga", 0.1773, 0.346, 0.6127], ["Ga", 0.3366, 0.6684, 0.6071], ["Ga", 0.3369, 0.1684, 0.6114], ["Ga", 0.5058, 0.5029, 0.6076], ["Ga", 0.6685, 0.8363, 0.606], ["Ga", 0.5027, 0.0022, 0.6073], ["Ga", 0.6695, 0.3342, 0.6081], ["Ga", 0.844, 0.6789, 0.6096], ["Ga", 0.8441, 0.1771, 0.6083], ["N", 0.1695, 0.6674, 0.5952], ["N", 0.3373, 0.0037, 0.5953], ["N", 0.1723, 0.1751, 0.5972], ["N", 0.3404, 0.5054, 0.5947], ["N", 0.5014, 0.8358, 0.5937], ["N", 0.5014, 0.3329, 0.5951], ["N", 0.6744, 0.6727, 0.5947], ["N", 0.8386, 0.0046, 0.5957], ["N", 0.6716, 0.168, 0.5949], ["N", 0.8359, 0.5064, 0.5956], ["N", 0.0102, 0.844, 0.596], ["N", 0.011, 0.3433, 0.5954], ["Ga", 0.1663, 0.6664, 0.5528], ["Ga", 0.3332, 0.0008, 0.5529], ["Ga", 0.1677, 0.1684, 0.5541], ["Ga", 0.3333, 0.4997, 0.5526], ["Ga", 0.4996, 0.8335, 0.5517], ["Ga", 0.4994, 0.3323, 0.5529], ["Ga", 0.668, 0.6669, 0.5524], ["Ga", 0.8351, 0.0012, 0.5528], ["Ga", 0.6674, 0.1669, 0.5525], ["Ga", 0.8341, 0.5012, 0.5531], ["Ga", 0.0016, 0.8353, 0.5533], ["Ga", 0.0029, 0.3357, 0.5532], ["N", 0.0, 0.5, 0.5387], ["N", 0.1667, 0.8333, 0.5387], ["N", 0.0, 0.0, 0.5387], ["N", 0.1667, 0.3333, 0.5387], ["N", 0.3333, 0.6667, 0.5387], ["N", 0.3333, 0.1667, 0.5387], ["N", 0.5, 0.5, 0.5387], ["N", 0.6667, 0.8333, 0.5387], ["N", 0.5, 0.0, 0.5387], ["N", 0.6667, 0.3333, 0.5387], ["N", 0.8333, 0.6667, 0.5387], ["N", 0.8333, 0.1667, 0.5387], ["Ga", 0.0, 0.5, 0.4963], ["Ga", 0.1667, 0.8333, 0.4963], ["Ga", 0.0, 0.0, 0.4963], ["Ga", 0.1667, 0.3333, 0.4963], ["Ga", 0.3333, 0.6667, 0.4963], ["Ga", 0.3333, 0.1667, 0.4963], ["Ga", 0.5, 0.5, 0.4963], ["Ga", 0.6667, 0.8333, 0.4963], ["Ga", 0.5, 0.0, 0.4963], ["Ga", 0.6667, 0.3333, 0.4963], ["Ga", 0.8333, 0.6667, 0.4963], ["Ga", 0.8333, 0.1667, 0.4963], ["N", 0.1667, 0.6667, 0.4824], ["N", 0.3333, 1.0, 0.4824], ["N", 0.1667, 0.1667, 0.4824], ["N", 0.3333, 0.5, 0.4824], ["N", 0.5, 0.8333, 0.4824], ["N", 0.5, 0.3333, 0.4824], ["N", 0.6667, 0.6667, 0.4824], ["N", 0.8333, 1.0, 0.4824], ["N", 0.6667, 0.1667, 0.4824], ["N", 0.8333, 0.5, 0.4824], ["N", 0.0, 0.8333, 0.4824], ["N", 1.0, 0.3333, 0.4824], ["Ga", 0.1667, 0.6667, 0.4399], ["Ga", 0.3333, 1.0, 0.4399], ["Ga", 0.1667, 0.1667, 0.4399], ["Ga", 0.3333, 0.5, 0.4399], ["Ga", 0.5, 0.8333, 0.4399], ["Ga", 0.5, 0.3333, 0.4399], ["Ga", 0.6667, 0.6667, 0.4399], ["Ga", 0.8333, 1.0, 0.4399], ["Ga", 0.6667, 0.1667, 0.4399], ["Ga", 0.8333, 0.5, 0.4399], ["Ga", 0.0, 0.8333, 0.4399], ["Ga", 1.0, 0.3333, 0.4399], ["N", 0.0, 0.5, 0.426], ["N", 0.1667, 0.8333, 0.426], ["N", 0.0, 0.0, 0.426], ["N", 0.1667, 0.3333, 0.426], ["N", 0.3333, 0.6667, 0.426], ["N", 0.3333, 0.1667, 0.426], ["N", 0.5, 0.5, 0.426], ["N", 0.6667, 0.8333, 0.426], ["N", 0.5, 0.0, 0.426], ["N", 0.6667, 0.3333, 0.426], ["N", 0.8333, 0.6667, 0.426], ["N", 0.8333, 0.1667, 0.426], ["Ga", 0.0, 0.5, 0.3835], ["Ga", 0.1667, 0.8333, 0.3835], ["Ga", 0.0, 0.0, 0.3835], ["Ga", 0.1667, 0.3333, 0.3835], ["Ga", 0.3333, 0.6667, 0.3835], ["Ga", 0.3333, 0.1667, 0.3835], ["Ga", 0.5, 0.5, 0.3835], ["Ga", 0.6667, 0.8333, 0.3835], ["Ga", 0.5, 0.0, 0.3835], ["Ga", 0.6667, 0.3333, 0.3835], ["Ga", 0.8333, 0.6667, 0.3835], ["Ga", 0.8333, 0.1667, 0.3835], ["N", 0.1667, 0.6667, 0.3696], ["N", 0.3333, 1.0, 0.3696], ["N", 0.1667, 0.1667, 0.3696], ["N", 0.3333, 0.5, 0.3696], ["N", 0.5, 0.8333, 0.3696], ["N", 0.5, 0.3333, 0.3696], ["N", 0.6667, 0.6667, 0.3696], ["N", 0.8333, 1.0, 0.3696], ["N", 0.6667, 0.1667, 0.3696], ["N", 0.8333, 0.5, 0.3696], ["N", 0.0, 0.8333, 0.3696], ["N", 1.0, 0.3333, 0.3696], ["H", 0.3333, 1.0, 0.3475], ["H", 0.1667, 0.1667, 0.3475], ["H", 0.3333, 0.5, 0.3475], ["H", 0.5, 0.8333, 0.3475], ["H", 0.6667, 0.6667, 0.3475], ["H", 0.6667, 0.1667, 0.3475], ["H", 0.8333, 0.5, 0.3475], ["H", 0.0, 0.8333, 0.3475], ["H", 1.0, 0.3333, 0.3475], ["Ga", 0.0012, 0.4987, 0.998], ["Ga", 0.1515, 0.8362, 0.9998], ["Ga", 0.995, 0.0044, 0.0006], ["Ga", 0.1649, 0.3302, 0.9989], ["Ga", 0.3362, 0.66, 0.999], ["Ga", 0.3425, 0.1636, 0.0002], ["Ga", 0.4977, 0.4957, 0.0023], ["Ga", 0.6703, 0.8289, 0.9962], ["Ga", 0.4795, 0.9764, 0.9999], ["Ga", 0.6656, 0.3307, 0.0026], ["Ga", 0.8256, 0.6578, 0.001], ["Ga", 0.8171, 0.1583, 0.998], ["N", 0.1677, 0.6694, 0.0117], ["N", 0.3235, 0.9915, 0.0149], ["N", 0.1715, 0.166, 0.013], ["N", 0.3299, 0.4937, 0.0142], ["N", 0.5021, 0.8243, 0.0132], ["N", 0.5004, 0.3317, 0.0155], ["N", 0.6632, 0.6621, 0.0145], ["N", 0.8271, 0.0005, 0.0136], ["N", 0.6506, 0.155, 0.0131], ["N", 0.8359, 0.4968, 0.0141], ["N", 0.9856, 0.8308, 0.0144], ["N", 0.9933, 0.3267, 0.012], ["Ga", 0.1672, 0.6674, 0.0551], ["Ga", 0.3322, 0.999, 0.0566], ["Ga", 0.1679, 0.167, 0.0557], ["Ga", 0.3326, 0.4993, 0.0564], ["Ga", 0.5012, 0.8319, 0.0556], ["Ga", 0.4996, 0.333, 0.0572], ["Ga", 0.6666, 0.6674, 0.0563], ["Ga", 0.8317, 0.9999, 0.0557], ["Ga", 0.6645, 0.1643, 0.0559], ["Ga", 0.8347, 0.5003, 0.0565], ["Ga", 0.9981, 0.8332, 0.0565], ["Ga", 0.9988, 0.3321, 0.0552], ["N", 0.0, 0.5, 0.0703], ["N", 0.1667, 0.8333, 0.0703], ["N", 0.0, 0.0, 0.0703], ["N", 0.1667, 0.3333, 0.0703], ["N", 0.3333, 0.6667, 0.0703], ["N", 0.3333, 0.1667, 0.0703], ["N", 0.5, 0.5, 0.0703], ["N", 0.6667, 0.8333, 0.0703], ["N", 0.5, 0.0, 0.0703], ["N", 0.6667, 0.3333, 0.0703], ["N", 0.8333, 0.6667, 0.0703], ["N", 0.8333, 0.1667, 0.0703], ["Ga", 0.0, 0.5, 0.1127], ["Ga", 0.1667, 0.8333, 0.1127], ["Ga", 0.0, 0.0, 0.1127], ["Ga", 0.1667, 0.3333, 0.1127], ["Ga", 0.3333, 0.6667, 0.1127], ["Ga", 0.3333, 0.1667, 0.1127], ["Ga", 0.5, 0.5, 0.1127], ["Ga", 0.6667, 0.8333, 0.1127], ["Ga", 0.5, 0.0, 0.1127], ["Ga", 0.6667, 0.3333, 0.1127], ["Ga", 0.8333, 0.6667, 0.1127], ["Ga", 0.8333, 0.1667, 0.1127], ["N", 0.1667, 0.6667, 0.1266], ["N", 0.3333, 1.0, 0.1266], ["N", 0.1667, 0.1667, 0.1266], ["N", 0.3333, 0.5, 0.1266], ["N", 0.5, 0.8333, 0.1266], ["N", 0.5, 0.3333, 0.1266], ["N", 0.6667, 0.6667, 0.1266], ["N", 0.8333, 1.0, 0.1266], ["N", 0.6667, 0.1667, 0.1266], ["N", 0.8333, 0.5, 0.1266], ["N", 0.0, 0.8333, 0.1266], ["N", 1.0, 0.3333, 0.1266], ["Ga", 0.1667, 0.6667, 0.1691], ["Ga", 0.3333, 1.0, 0.1691], ["Ga", 0.1667, 0.1667, 0.1691], ["Ga", 0.3333, 0.5, 0.1691], ["Ga", 0.5, 0.8333, 0.1691], ["Ga", 0.5, 0.3333, 0.1691], ["Ga", 0.6667, 0.6667, 0.1691], ["Ga", 0.8333, 1.0, 0.1691], ["Ga", 0.6667, 0.1667, 0.1691], ["Ga", 0.8333, 0.5, 0.1691], ["Ga", 0.0, 0.8333, 0.1691], ["Ga", 1.0, 0.3333, 0.1691], ["N", 0.0, 0.5, 0.183], ["N", 0.1667, 0.8333, 0.183], ["N", 0.0, 0.0, 0.183], ["N", 0.1667, 0.3333, 0.183], ["N", 0.3333, 0.6667, 0.183], ["N", 0.3333, 0.1667, 0.183], ["N", 0.5, 0.5, 0.183], ["N", 0.6667, 0.8333, 0.183], ["N", 0.5, 0.0, 0.183], ["N", 0.6667, 0.3333, 0.183], ["N", 0.8333, 0.6667, 0.183], ["N", 0.8333, 0.1667, 0.183], ["Ga", 0.0, 0.5, 0.2255], ["Ga", 0.1667, 0.8333, 0.2255], ["Ga", 0.0, 0.0, 0.2255], ["Ga", 0.1667, 0.3333, 0.2255], ["Ga", 0.3333, 0.6667, 0.2255], ["Ga", 0.3333, 0.1667, 0.2255], ["Ga", 0.5, 0.5, 0.2255], ["Ga", 0.6667, 0.8333, 0.2255], ["Ga", 0.5, 0.0, 0.2255], ["Ga", 0.6667, 0.3333, 0.2255], ["Ga", 0.8333, 0.6667, 0.2255], ["Ga", 0.8333, 0.1667, 0.2255], ["N", 0.1667, 0.6667, 0.2394], ["N", 0.3333, 1.0, 0.2394], ["N", 0.1667, 0.1667, 0.2394], ["N", 0.3333, 0.5, 0.2394], ["N", 0.5, 0.8333, 0.2394], ["N", 0.5, 0.3333, 0.2394], ["N", 0.6667, 0.6667, 0.2394], ["N", 0.8333, 1.0, 0.2394], ["N", 0.6667, 0.1667, 0.2394], ["N", 0.8333, 0.5, 0.2394], ["N", 0.0, 0.8333, 0.2394], ["N", 1.0, 0.3333, 0.2394], ["H", 0.3333, 1.0, 0.2615], ["H", 0.1667, 0.1667, 0.2615], ["H", 0.3333, 0.5, 0.2615], ["H", 0.5, 0.8333, 0.2615], ["H", 0.6667, 0.6667, 0.2615], ["H", 0.6667, 0.1667, 0.2615], ["H", 0.8333, 0.5, 0.2615], ["H", 0.0, 0.8333, 0.2615], ["H", 1.0, 0.3333, 0.2615], ["Ho", 0.0775, 0.8358, 0.8771], ["Ho", 0.6456, 0.9509, 0.8056], ["O", 0.6692, 0.3233, 0.6479], ["O", 0.6226, 0.4543, 0.9144], ["O", 0.7127, 0.8208, 0.9586], ["O", 0.3139, 0.2181, 0.843], ["O", 0.5018, 0.0566, 0.8193], ["O", 0.6289, 0.6043, 0.7033], ["Si", 0.1124, 0.4166, 0.7248], ["O", 0.5191, 0.3068, 0.7788], ["O", 0.0721, 0.1411, 0.7863], ["Ho", 0.4051, 0.8254, 0.8775], ["O", 0.2245, 0.0009, 0.7838], ["Ho", 0.6967, 0.5201, 0.6692], ["O", 0.0244, 0.5053, 0.9578], ["O", 0.1378, 0.367, 0.8492], ["Ho", 0.2006, 0.1499, 0.9402], ["O", 0.8429, 0.7464, 0.8928], ["O", 0.62, 0.9214, 0.8567], ["O", 0.8615, 0.7055, 0.65], ["O", 0.6617, 0.3473, 0.962], ["Si", 0.6507, 0.4781, 0.9486], ["Ho", 0.0013, 0.9194, 0.8011], ["Si", 0.94, 0.5901, 0.82], ["O", 0.778, 0.8448, 0.8142], ["O", 0.9073, 0.8555, 0.7573], ["O", 0.7814, 0.1717, 0.9584], ["Ho", 0.5991, 0.0052, 0.7326], ["O", 0.4894, 0.9731, 0.6485], ["O", 0.3624, 0.6895, 0.649], ["Ho", 0.8897, 0.831, 0.9389], ["O", 0.5144, 0.4849, 0.9615], ["O", 0.6875, 0.1233, 0.771], ["O", 0.9234, 0.3525, 0.8948], ["O", 0.1777, 0.8142, 0.6492], ["O", 0.0763, 0.2619, 0.7122], ["O", 0.5374, 0.0743, 0.896], ["O", 0.1301, 0.0264, 0.7103], ["Ho", 0.7604, 0.1609, 0.869], ["Ho", 0.675, 0.2629, 0.8026], ["Ho", 0.4474, 0.1397, 0.8588], ["O", 0.5884, 0.571, 0.8491], ["O", 0.3829, 0.348, 0.7036], ["Ho", 0.2304, 0.9068, 0.7405], ["O", 0.4889, 0.7032, 0.8093], ["Ho", 0.7191, 0.5155, 0.8727], ["O", 0.8104, 0.9797, 0.7177], ["O", 0.6672, 0.3596, 0.7028], ["O", 0.8942, 0.0779, 0.8835], ["O", 0.1723, 0.7113, 0.8989], ["Ho", 0.0087, 0.0724, 0.7403], ["Ho", 0.7071, 0.7686, 0.7364], ["O", 0.1066, 0.7572, 0.7066], ["Ho", 0.0488, 0.8604, 0.6745], ["Ho", 0.2001, 0.7182, 0.9447], ["O", 0.2758, 0.6841, 0.8417], ["Ho", 0.9734, 0.3101, 0.9374], ["O", 0.1202, 0.0073, 0.9049], ["O", 0.6659, 0.307, 0.8523], ["O", 0.8733, 0.199, 0.6473], ["O", 0.9898, 0.4762, 0.8175], ["Ho", 0.8099, 0.0182, 0.6724], ["O", 0.2226, 0.3813, 0.6518], ["O", 0.5052, 0.8111, 0.6943], ["Ho", 0.0525, 0.3222, 0.8041], ["O", 0.9406, 0.6098, 0.8561], ["Ho", 0.1594, 0.6364, 0.6794], ["O", 0.3336, 0.15, 0.6516], ["Ho", 0.6414, 0.6253, 0.8041], ["O", 0.3326, 0.6357, 0.9592], ["O", 0.3094, 0.7933, 0.7673], ["O", 0.432, 0.9331, 0.9609], ["Si", 0.498, 0.8382, 0.6605], ["O", 0.5287, 0.5134, 0.6467], ["Ho", 0.5452, 0.4012, 0.7349], ["O", 0.3782, 0.6203, 0.8906], ["O", 0.0153, 0.9561, 0.848], ["O", 0.7839, 0.5317, 0.8075], ["O", 0.2849, 0.9245, 0.8575], ["O", 0.0052, 0.4549, 0.7086], ["Ho", 0.2857, 0.8585, 0.8107], ["O", 0.0025, 0.03, 0.9612], ["Ho", 0.5042, 0.151, 0.6788], ["Ho", 0.7935, 0.8747, 0.8631], ["O", 0.8192, 0.1716, 0.8232], ["O", 0.3015, 0.4282, 0.7999], ["O", 0.1723, 0.3325, 0.9585], ["O", 0.7942, 0.6181, 0.9597], ["O", 0.6426, 0.8504, 0.6465], ["Ho", 0.3683, 0.5043, 0.9296], ["O", 0.3792, 0.1612, 0.9606], ["O", 0.9901, 0.5072, 0.6503], ["O", 0.6894, 0.1161, 0.691], ["O", 0.0051, 0.022, 0.6525], ["O", 0.1182, 0.4241, 0.7596], ["Ho", 0.4204, 0.5458, 0.6824], ["O", 0.0494, 0.7459, 0.8087], ["O", 0.5521, 0.5751, 0.76], ["O", 0.1, 0.8264, 0.9609], ["O", 0.4245, 0.0397, 0.7191], ["Ho", 0.1194, 0.171, 0.871], ["Ho", 0.3732, 0.6271, 0.7693], ["Ho", 0.3106, 0.2318, 0.7972], ["O", 0.2644, 0.5453, 0.7128], ["Ho", 0.0825, 0.5202, 0.8677], ["O", 0.2426, 0.3068, 0.9064], ["Ho", 0.2013, 0.2086, 0.6782], ["Ho", 0.5585, 0.1294, 0.9417], ["O", 0.5841, 0.8354, 0.7592], ["Ho", 0.8394, 0.3295, 0.6784], ["Ho", 0.3692, 0.5414, 0.8437]]}, "definitions": "The barrier for holes is the channel's valence edge less the insulator's, and that for electrons is the insulator's conduction edge less the channel's. By our own rule, the glass's valence edge passes over one filled level for every 20 anions, which in oxides usually puts it 0.2 to 0.7 eV under the highest, and with nitrogen can put it further. Its conduction edge passes over up to as many empty levels that are spread over fewer than ten atoms.", "run_times": ["r²SCAN and HSE06 on the channel's crystal in our DFT code (4 atoms): 11 s on 16 vCPUs (Intel Xeon).", "melt, quench and vibrations of the glass with PET-MAD, 6 runs (102 atoms): 1,659 to 2,259 s each on 4 vCPUs (AMD EPYC).", "r²SCAN relaxation of the glass in our DFT code, 6 runs (102 atoms): 188 to 782 s each on 16 vCPUs (AMD EPYC, Intel Xeon).", "levels of the glass in our DFT code, once with HSE06 and twice with dielectric-dependent PBE0, 6 runs (102 atoms): 270 to 829 s each on 16 vCPUs (AMD EPYC, Intel Xeon).", "melt and quench of the insulator on the channel with PET-MAD, 10 runs (279 atoms): 706 to 2,506 s each on 16 vCPUs (AMD EPYC, Intel Xeon).", "r²SCAN relaxation of the stack in our DFT code, 10 runs (369 atoms): 533 to 1,353 s each on 16 vCPUs (AMD EPYC, Intel Xeon)."]}